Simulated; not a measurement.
{"formula": "CsRbCl6", "space_group": "P2/m", "property": "refractive index and optical absorption", "method": {"name": "r²SCAN+rVV10 by independent particles, moved to HSE06's gap, without excitons, local fields, phonons or spin–orbit coupling", "program": "dft", "known_error": "In our tests on 54 crystals with direct gaps over 1.2 eV, it missed the refractive index measured below the gap by 3% on average, while Abbe numbers were about a quarter too high, and absorption near the edge was often only half the measured."}, "notes": ["Local fields, which are strong in a molecule or a molecular ion, would lower the index most along its bonds, and can halve the birefringence.", "The onsets share the error of HSE06's gap. In our tests on 150 semiconductors to which it gave 1 to 4 eV, HSE06 missed the measured gap by 0.3 eV on average, and was up to about 1 eV too narrow in ionic ones.", "Coordinates of k are in the reciprocal axes of the conventional cell.", "The remaining notes are on the crystal's structure and ground state.", "DFT overbinds the Cl₃⁻ ion. In our test of the free ion, Cl⁻ and Cl₂ bind by 1.07 eV in CCSD(T), but by 1.50 in r²SCAN and 1.29 in HSE06. So a crystal that holds it can seem more stable than it is, by about that difference for each ion. In our tests on three salts of Br₃⁻ and I₃⁻, which are measured from the solid halogens, r²SCAN and HSE06 differed by under 0.1 eV, against 0.6 to 0.7 for those of F₃⁻.", "The gap of a halide in r²SCAN+rVV10 is typically 25 to 35% too narrow, by our tests."], "structure": {"cell": {"a": 5.106, "b": 5.981, "c": 7.897, "beta": 104.02}, "sites": [["Cs", "1a", 0, 0, 0], ["Rb", "1h", 0.5, 0.5, 0.5], ["Cl", "1c", 0, 0, 0.5], ["Cl", "1e", 0.5, 0.5, 0], ["Cl", "2m", 0.412, 0, 0.6973], ["Cl", "2n", 0.0995, 0.5, 0.7891]], "relaxed_in": "r²SCAN+rVV10", "starting_structure": "a calculated one from the Open Quantum Materials Database"}, "values": {"refractive_index_at_long_wavelengths": 1.9, "electronic_permittivity": 3.81, "refractive_index_at_589_nm": 1.98, "refractive_index_at_589_nm_by_polarisation": {"at 35° from c": 1.61, "at 21° from b": 1.62, "at 43° from a": 2.71}, "birefringence_at_long_wavelengths": 0.917, "birefringence_at_589_nm": 1.095, "abbe_number": 16, "onset_of_direct_absorption_at_1_per_μm_eV": 3.86, "onset_above_band_gap_eV": 0.12, "onset_of_direct_absorption_at_10_per_μm_eV": 4.0, "direct_absorption_at_589_nm_per_μm": 0, "efficiency_of_an_ideal_solar_cell_0.5_μm_thick_by_direct_absorption_percent": 0.2}, "ground_state": {"method": "r²SCAN+rVV10", "program": "dft", "energy_above_hull_meV_per_atom": 10, "magnetic_order": "none"}, "notes_on_the_results": {"notes": ["Every transition is moved up by 1.01 eV, which makes the least direct gap 3.82 eV, as in HSE06. The band gap in HSE06 is 3.73 eV, and without phonons nothing is absorbed between the two.", "The transition across r²SCAN+rVV10's least direct gap, at a point near k = (0.27, 0.19, 0.05), is forbidden or nearly so: its Kane energy 2|p|²/m is under 0.01 eV. The first transition at that point whose mean Kane energy is 1 eV or more lies 0.75 eV higher.", "Some polarisation reaches 1 per μm at 3.84 eV, and at 3.93 eV all of them do, a spread of 0.09 eV. The first polarisation lies at 39° from c and the last at 38° from c, 77° apart.", "Up to 11 eV, the mean ε₂, smoothed by 0.1 eV, has peaks of 1.9 at 4.1 eV and 18 at 4.8 eV.", "The mean indices, the absorption, its onsets and the efficiency are from n and k averaged over the three principal polarisations, whose permittivities are the eigenvalues of the complex tensor. The electronic permittivity is the mean of those eigenvalues in the static limit, and so needn't be the mean index squared.", "At photon energies where a polarisation has a negative ε₁ and an ε₂ under 0.05, it reflects light and hardly absorbs it, so its k counts as zero in the absorption, the onsets and the efficiency.", "The remaining notes are on the crystal's structure and ground state.", "The crystal's relaxation began in space group P-1 with 8 atoms in the primitive cell, and ended within 0.03 Å of the higher symmetry of space group P2/m."]}, "run_times": {"this_property": ["HSE06 single point with band energies (8 atoms, 48 k-points, bands at 10 k-points): 19 s on 16 vCPUs (Intel Xeon).", "r²SCAN+rVV10 single point with independent-particle optics (8 atoms, 72 k-points, 36-point k-mesh for the optics, 72 bands, k·p interpolation between the k-points): 19 s on 4 vCPUs (AMD EPYC).", "r²SCAN+rVV10 single point with independent-particle optics (8 atoms, 72 k-points, 1 k-point for the optics, 18 empty bands): 15 s on 4 vCPUs (AMD EPYC).", "Together these used 7.3 vCPU-minutes."]}}